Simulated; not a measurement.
{"formula": "ErPdAl", "space_group": "Pnma", "property": "plasma frequency and Fermi velocity", "method": {"name": "r²SCAN", "program": "Our DFT code and BoltzTraP2 26.3.1", "known_error": "In our tests on 28 metals, its plasma frequencies missed the measured ones by 13% in the median and were mostly too high, most of all in the magnets Fe and FeSn, at 1.7 and 2.6 times the measured."}, "notes": ["BoltzTraP2 interpolated the bands from 1050 irreducible k-points. The sums over the Fermi surface are at 300 K, without spin–orbit coupling. The plasma frequency is Drude's, unscreened. All electrons are taken to have one mean free path λ, which isn't calculated. Correlations that make electrons heavier are left out.", "The remaining notes are on the crystal's structure and ground state.", "Er is calculated as trivalent, with its 4f electrons held in the core, so their moment and levels are left out. Its PAW file is pslibrary's, regenerated with an added f projector that was set by agreement with VASP."], "structure": {"cell": {"a": 6.807, "b": 4.397, "c": 7.717}, "sites": [["Er", "4c", 0.0335, 0.25, 0.1799], ["Pd", "4c", 0.2686, 0.25, 0.8808], ["Al", "4c", 0.142, 0.25, 0.5614]], "relaxed_in": "r²SCAN", "starting_structure": "a calculated one from the Materials Project"}, "values": {"plasma_frequency_eV": 3.7, "rms_fermi_velocity_1e5_m_per_s": 5.04, "resistivity_times_mean_free_path_1e-16_ohm_m2": 19.3, "lowest_plasma_frequency_eV": 2.92, "highest_plasma_frequency_eV": 4.22, "resistivity_times_mean_free_path_along_best_axis_1e-16_ohm_m2": 15.5, "resistivity_times_mean_free_path_along_worst_axis_1e-16_ohm_m2": 26.2}, "ground_state": {"method": "r²SCAN", "program": "our DFT code", "energy_above_hull_meV_per_atom": 0, "magnetic_order_without_4f_moments": "none"}, "notes_on_the_results": {"notes": ["The plasma frequency is 4.22 eV along b, 3.84 along a and 2.92 along c, with a root mean square of 3.70. On their own k-mesh, these sums have 0.40 states per eV and atom at the Fermi level.", "The resistivity times λ is 15.5 × 10⁻¹⁶ Ω m² along b, 19.1 along a and 26.2 along c, with a harmonic mean of 19.3."]}, "run_times": {"this_property": ["Our DFT code, r²SCAN single point with band energies, 7 runs (12 atoms, 210 k-points): from 10 s (bands at 69 k-points) to 32 s (bands at 1,050 k-points) on 16 vCPUs (AMD EPYC), summing to 2.0 min.", "BoltzTraP2, band interpolation and Boltzmann transport, 4 runs (12 atoms, 8 bands): from 5 s (69 irreducible k-points) to 10 s (1,050 irreducible k-points) on 4 vCPUs (AMD EPYC), summing to 28 s.", "Together these used 34 vCPU-minutes."]}}